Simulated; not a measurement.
{"formula": "GeAs4S8", "space_group": "F-43m", "property": "Pockels effect", "method": {"name": "r²SCAN perturbation theory for χ⁽²⁾, the Raman tensors, the Born charges and the vibrations at Γ, in a clamped cell at 0 K and at low optical frequency", "program": "The DFT code, with our own scripts for combining those by Veithen, Gonze and Ghosez's formula", "known_error": "In our tests on three crystals whose gaps in r²SCAN are under 1.5 eV, CdSe's r was 0.9 times the measured one, GaAs's 1.4 times, and CuCl's had the wrong sign."}, "notes": ["r is in Voigt's notation, with x, y and z along a, b and c. Symmetry gives the entries that aren't listed, and all change sign in the inverted crystal.", "Each largest value is over all polarisations of the light and directions of the field. The field's sense, which isn't given, is the one that makes r positive, and its parts' signs follow that.", "A field E changes the refractive index n by −n³rE/2.", "A direction in square brackets is a lattice vector's."], "caution": "The crystal's structure or ground state is in some doubt; see the notes after the results.", "values": {"largest_r_pm_per_V": 3.75, "largest_n3r_pm_per_V": 126, "largest_n3r_over_the_permittivity_along_the_field_pm_per_V": 4.1, "of_the_largest_r": {"light_polarised": "along [111]", "field": "along [111]", "electrons_part_pm_per_V": 0.81, "ions_part_pm_per_V": 2.95, "clamped_permittivity_along_the_field": 30.7, "vibrations_that_give_most": [{"frequency_cm-1": 91, "part_pm_per_V": 2.32, "kinetic_energy": "49% on As, 29% on Ge and 22% on S"}, {"frequency_cm-1": 154, "part_pm_per_V": 0.74, "kinetic_energy": "64% on S and 36% on As"}, {"frequency_cm-1": 364, "part_pm_per_V": -0.47, "kinetic_energy": "73% on S and 27% on Ge"}]}, "r_pm_per_V": {"r41": 3.25}, "electrons_parts_pm_per_V": {"r41": 0.7}, "ions_parts_pm_per_V": {"r41": 2.55}, "refractive_index": 3.224}, "structure": {"cell": {"a": 10.576}, "sites": [["Ge", "4a", 0, 0, 0], ["As", "16e", 0.3857, 0.3857, 0.3857], ["S", "16e", 0.1213, 0.1213, 0.1213], ["S", "16e", 0.615, 0.615, 0.615]], "relaxed_in": "r²SCAN", "starting_structure": "a calculated one from the Open Quantum Materials Database"}, "ground_state": {"method": "r²SCAN", "program": "dft", "energy_above_hull_meV_per_atom": 93, "magnetic_order": "none"}, "notes_on_the_results": {"notes": ["The electrons' response keeps r²SCAN's own gap, which is about 1.4 eV on its k-mesh, though a mesh can miss the band edges. The cell is clamped, as above its acoustic resonances, so the part that a piezoelectric strain adds is left out.", "The product n³r is largest for about the same light and field as r.", "The ratio of n³r to the clamped permittivity along the field is largest for about the same light and field as r.", "The tests that give the known error had no molecular crystal.", "The remaining notes are on the crystal's structure and ground state.", "In a separate calculation of its elastic constants at 0 K, a strain lowered the structure's energy, so it came out mechanically unstable. These values are for it undistorted.", "In our tests on crystals of molecules, so narrow a gap in r²SCAN was typically 25 to 40% narrower than HSE06's, which may itself be too narrow."]}, "run_times": {"this_property": ["r²SCAN DFPT Raman tensors and χ⁽²⁾ with their ground state (13 atoms, 3×3×3 k-mesh, 5×5×5 k-mesh for the density and further k-points of its own for the field's response): 2.1 min on 16 vCPUs (AMD EPYC).", "r²SCAN DFPT Γ-point phonons, permittivity and Born charges with their ground state (13 atoms, 4×4×4 k-mesh, further k-points of its own for the field's response): 39 s on 16 vCPUs (AMD EPYC).", "Together these used 43 vCPU-minutes."]}}